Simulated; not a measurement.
{"formula": "MnRh4Ga5", "space_group": "P4/mmm", "property": "magnetic ground state among collinear orders", "method": {"name": "r²SCAN", "program": "dft", "known_error": "On metals of V to Ni other than oxides and halides in our tests, it told rightly whether a magnet has a net moment or is an antiferromagnet in 82 of 96, made strong magnets' net moments 14% too large on average, and gave moments to 13 of 22 that have no magnetic order. Its competing phases and elements may have used any of our builds. Put on one zero, their energies agreed within 0.13 meV per atom in nine of ten, but about one magnetic run in fifty ended in another state."}, "notes": ["The moments are spins alone, and a site's is that within a sphere whose radius is about 0.4 of its atom's shortest bond.", "A label such as Rh1 counts that element's sites, in the structure's order.", "The polarisation is averaged over about 0.1 eV.", "Moments that are too large can reverse the polarisation's sign, as they do in iron.", "In our tests r²SCAN made most magnetic metals' net moments too large, a few by over half. A weak moment can be several times too large, and even a large one may not be real."], "caution": "Some of these results are doubtful; see the notes after them.", "structure": {"cell": {"a": 2.966, "c": 15.515}, "sites": [["Mn", "1a", 0, 0, 0], ["Rh", "2g", 0, 0, 0.2062], ["Rh", "2g", 0, 0, 0.4025], ["Ga", "1d", 0.5, 0.5, 0.5], ["Ga", "2h", 0.5, 0.5, 0.1048], ["Ga", "2h", 0.5, 0.5, 0.3025]], "relaxed_in": "r²SCAN", "starting_structure": "a calculated one from the Alexandria database"}, "values": {"magnetic_order": "ferromagnetic", "kind_of_order_is_decided_in_this_method": false, "net_moment_μB_per_formula_unit": 2.79, "magnetisation_T": 0.24, "site_moments_μB": {"Mn": 3.28, "Rh1": -0.16, "Ga2": -0.08}, "spin_polarisation_at_fermi_level_percent": 4, "list_of_orders": [{"order": "spins opposed in none of the Mn–Mn pairs at 2.97 Å, none at 4.19 Å and all at 15.52 Å", "energy_meV_per_magnetic_atom": -17.2}, {"order": "parallel spins", "energy_meV_per_magnetic_atom": 0}, {"order": "spins opposed in none of the Mn–Mn pairs at 2.97 Å, none at 4.19 Å and half at 15.52 Å", "energy_meV_per_magnetic_atom": 0.1}, {"order": "spins opposed in 1/4 of the Mn–Mn pairs at 2.97 Å, half at 4.19 Å and all at 15.52 Å", "energy_meV_per_magnetic_atom": 42}, {"order": "spins opposed in all of the Mn–Mn pairs at 2.97 Å, none at 4.19 Å and none at 15.52 Å", "energy_meV_per_magnetic_atom": 189}]}, "ground_state": {"method": "r²SCAN", "program": "dft", "energy_above_hull_meV_per_atom": 38}, "notes_on_the_results": {"notes": ["By their coarse meshes of k-points, the list's energies can be several meV off.", "The magnetic order is undecided, since the lowest states are too close to rank with confidence. One of them has opposed spins and no net moment, and the values are for another.", "This is the lowest state found from nine collinear starts. The list's distances and energies, per Mn, are from rougher runs with fewer k-points, on the structure relaxed from parallel spins. With the full k-points, and relaxed only where that promised a gain, the best other state lies 0.3 meV per Mn higher. The list leaves out further states, from +68 up."]}}